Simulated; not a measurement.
{"formula": "NaOsO2F2", "space_group": "P2_1/c", "property": "electric field gradients and quadrupole couplings", "method": {"name": "r²SCAN", "program": "dft", "known_error": "These runs use the DFT code's usual PAW data, as the ground state did."}, "notes": ["The gradients are for atoms at rest. Vzz is the tensor's principal value of largest size. A coupling is the size of eQVzz/h, for the isotope's tabulated quadrupole moment Q (Stone, IAEA, INDC(NDS)-0833, 2021). A site's number counts its element's sites in the structure's order.", "Spin–orbit coupling is left out, which can move the gradients at and beside Os. In our tests it moved some heavy elements' by next to nothing, and Bi's in Bi₂Se₃ by over half.", "We haven't compared a gradient at Os with measurement, so the known error doesn't cover it.", "The gradients are those of the magnetic state, whose order, uneven filling of the orbitals or slight distortion can give a site a gradient or an asymmetry that the structure's symmetry forbids. Where it makes a site's atoms differ, the largest is given. An NQR line leaves out the hyperfine field of that order, which would split it.", "The gradient at Os depends on how its open d shell is filled, which spin–orbit coupling, left out here, can change. In our tests on four salts of Fe with nearly degenerate d orbitals, the splittings were mostly 1.6 to 3 times too large.", "The remaining notes are on the crystal's structure and ground state.", "With spin–orbit coupling a gap in r²SCAN is usually too narrow, so it needn't be nearer the real one than the gap without.", "The magnetic orders were compared without spin–orbit coupling, which is strong on Os, and can change which is lowest.", "r²SCAN can choose the wrong magnetic order, or give one to a crystal that really has none."], "caution": "The crystal's structure or ground state is in some doubt; see the notes after the results.", "structure": {"cell": {"a": 7.923, "b": 5.312, "c": 7.27, "beta": 100.98}, "sites": [["Na", "4e", 0.1393, 0.2092, 0.3895], ["Os", "4e", 0.3475, 0.7351, 0.2082], ["O", "4e", 0.3299, 0.6498, 0.9506], ["O", "4e", 0.4614, 0.0604, 0.7989], ["F", "4e", 0.1263, 0.543, 0.189], ["F", "4e", 0.1932, 0.0243, 0.1223]], "relaxed_in": "r²SCAN", "starting_structure": "a guess, made by putting other elements into another crystal's structure, and relaxing or resizing it with learned potentials"}, "values": {"sites": {"Na": {"Vzz_1e21_V_per_m2": -0.87, "asymmetry": 0.6, "isotope": "23Na", "quadrupole_coupling_size_MHz": 2.2, "highest_NQR_line_MHz": 1.16}, "Os": {"Vzz_1e21_V_per_m2": -22.0, "asymmetry": 0.27, "Vzz_axis": "towards a neighbouring O", "isotope": "189Os", "quadrupole_coupling_size_MHz": 457, "highest_NQR_line_MHz": 231}, "O1": {"Vzz_1e21_V_per_m2": 7.36, "asymmetry": 0.52, "isotope": "17O", "quadrupole_coupling_size_MHz": 4.56, "highest_NQR_line_MHz": 1.3}, "O2": {"Vzz_1e21_V_per_m2": 8.5, "asymmetry": 0.49, "isotope": "17O", "quadrupole_coupling_size_MHz": 5.26, "highest_NQR_line_MHz": 1.51}, "F1": {"Vzz_1e21_V_per_m2": 12.2, "asymmetry": 0.09}, "F2": {"Vzz_1e21_V_per_m2": 12.2, "asymmetry": 0.06}}}, "ground_state": {"method": "r²SCAN", "program": "dft", "energy_above_hull_meV_per_atom": 0, "magnetic_order": "antiferromagnetic"}, "notes_on_the_results": {"notes": ["By Löwdin's projections in the DFT code, Os's d orbitals hold 5.69 electrons, and dxy + dx²−y² − (dxz + dyz)/2 − dz² is −0.04, with z along the axis of Vzz. These counts move charge from anions to cations, so they compare only between sites with like neighbours, and to about 0.03 electron. A positive imbalance makes Vzz more positive, but uneven p orbitals, which aren't counted, often outweigh it.", "The remaining notes are on the crystal's structure and ground state.", "Without a U, the gap in r²SCAN of a compound with moments on an open d shell can be several times too narrow."]}, "run_times": {"this_property": ["r²SCAN single point with electric field gradients (24 atoms, 128 k-points, spin-polarised): 3.5 min on 4 vCPUs (Intel Xeon).", "r²SCAN single point (24 atoms, 128 k-points, spin-polarised): 83 s on 16 vCPUs (Intel Xeon).", "Together these used 36 vCPU-minutes."]}}